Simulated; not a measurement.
{"material": "amorphous Fe₆₅B₂₅Si₁₀", "nominal_atomic_percent": {"B": 25.0, "Fe": 65.0, "Si": 10.0}, "how_its_cells_were_made": "The learned potential PET-OMat-S 1.0 cooled 4 melts of about 100 atoms (starting temperature 2400 to 2700 K) at 67 to 75 K/ps, with its pressure corrected to DFT's, to 45% of their starting temperature, and then to 300 K in a few ps. VASP, in r²SCAN at one k-point, with collinear spin from a ferromagnetic start, then relaxed each glass's atoms and volume at 0 K. So fast a quench leaves more disorder than a real glass has, and the composition may really crystallise or unmix.", "cell": "Number 3 of 4. One cell's values scatter about the glass's.", "atoms_in_the_cell": {"B": 24, "Fe": 63, "Si": 10}, "structure": {"method": "A learned potential's quench, relaxed in r²SCAN by VASP.", "cubic_cell_side_angstrom": 9.97, "positions_angstrom": {"B": [[4.1, 5.56, 1.74], [2.99, 8.44, 2.86], [2.93, 5.99, 5.47], [7.38, 9.42, 0.47], [6.25, 6.92, 9.07], [1.96, 9.83, 7.29], [6.4, 7.81, 0.55], [0.35, 7.88, 2.23], [4.88, 7.35, 7.96], [7.76, 6.89, 3.79], [6.3, 0.04, 7.19], [2.83, 4.5, 1.51], [6.84, 3.7, 7.95], [9.45, 4.51, 4.96], [9.07, 8.62, 7.27], [7.0, 1.16, 4.59], [2.07, 1.39, 3.91], [4.64, 8.98, 3.27], [2.1, 3.68, 0.21], [4.44, 6.65, 6.39], [9.15, 3.96, 3.25], [9.62, 0.93, 9.18], [6.48, 4.18, 6.28], [1.46, 0.76, 1.23]], "Fe": [[3.04, 8.43, 8.41], [9.26, 8.63, 3.86], [2.2, 6.61, 1.97], [9.76, 1.94, 2.46], [0.01, 0.97, 7.15], [4.13, 7.28, 4.33], [5.68, 9.3, 1.61], [3.8, 0.67, 7.8], [7.93, 5.44, 2.07], [7.21, 2.99, 2.51], [1.96, 8.68, 0.91], [5.38, 1.0, 3.44], [3.93, 4.62, 9.62], [8.23, 7.8, 9.35], [8.05, 7.91, 1.95], [7.22, 2.03, 6.68], [7.12, 7.83, 7.23], [3.41, 0.52, 2.22], [6.69, 8.75, 4.23], [9.8, 6.48, 0.69], [6.0, 1.57, 8.71], [8.73, 2.79, 8.45], [4.88, 8.72, 6.4], [9.8, 6.04, 3.43], [8.41, 4.87, 6.83], [8.55, 2.51, 4.75], [2.15, 2.92, 8.18], [4.58, 3.35, 2.1], [9.84, 6.78, 7.85], [4.18, 7.12, 0.1], [2.21, 2.57, 2.14], [1.25, 9.69, 2.99], [0.65, 8.97, 5.91], [8.13, 9.86, 5.82], [2.81, 4.91, 3.62], [0.76, 4.47, 1.77], [1.62, 7.42, 4.21], [9.56, 9.63, 0.92], [0.65, 2.29, 0.19], [2.13, 1.59, 6.08], [8.0, 0.08, 8.45], [8.02, 1.56, 0.48], [1.03, 3.29, 4.26], [0.55, 4.66, 8.89], [7.86, 5.41, 9.07], [5.73, 8.98, 8.9], [5.49, 5.11, 3.3], [5.99, 2.97, 4.7], [6.33, 3.53, 9.97], [3.7, 2.22, 9.92], [5.98, 5.68, 0.86], [7.69, 0.45, 2.6], [7.56, 4.83, 4.43], [6.32, 6.58, 5.39], [5.64, 5.4, 7.85], [0.58, 9.03, 8.73], [8.83, 7.03, 5.62], [3.64, 2.58, 4.29], [4.66, 3.12, 7.32], [4.68, 4.84, 5.48], [0.94, 5.58, 5.87], [3.22, 9.72, 4.73], [2.97, 5.72, 7.65]], "Si": [[5.0, 1.12, 5.81], [5.81, 7.25, 2.62], [0.14, 0.89, 4.68], [0.25, 3.32, 6.61], [2.61, 7.86, 6.29], [8.79, 3.78, 0.67], [2.62, 3.92, 6.01], [3.92, 9.82, 0.07], [5.7, 1.53, 1.17], [1.79, 6.76, 9.44]]}}, "density": {"method": "The volume that VASP's r²SCAN gave after the learned potential's quench.", "known_error": "Against 31 measured amorphous metals it was 3% high on average, and its root-mean-square error in a change was 9%.", "g_per_cm3": 6.8}}